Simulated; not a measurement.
{"formula": "YbCuGe", "space_group": "P6_3/mmc", "property": "altermagnetism and spin splitting", "method": {"name": "r²SCAN", "program": "dft", "known_error": "Its classing of a given order agreed with a second analysis for all 137 antiferromagnets in our tests, so it is as sure as the calculated order and structure."}, "notes": ["The values leave out spin–orbit coupling.", "The remaining notes are on the crystal's structure and ground state.", "r²SCAN binds trivalent Yb too weakly, by about 0.6 eV for each Yb atom beyond its usual error, and divalent YbCl₂ by 0.4, in our tests against measurement. It also puts Yb's filled 4f levels too high, which narrows the gap of a compound of divalent Yb or closes it."], "caution": "Some of these results are doubtful; see the notes after them.", "values": {"is_altermagnet": false, "largest_spin_moment_within_a_sphere_μB": 0.37, "best_other_order_less_best_altermagnet_meV_per_magnetic_atom": -0.5}, "structure": {"cell": {"a": 4.167, "c": 7.629}, "sites": [["Yb", "2a", 0, 0, 0], ["Cu", "2c", "1/3", "2/3", 0.25], ["Ge", "2d", "1/3", "2/3", 0.75]], "relaxed_in": "r²SCAN", "starting_structure": "a calculated one from the Materials Project"}, "ground_state": {"method": "r²SCAN", "program": "dft", "energy_above_hull_meV_per_atom": 16, "magnetic_order": "antiferromagnetic", "kind_of_order_is_decided_in_this_method": false}, "notes_on_the_results": {"notes": ["In the calculated order, spins are opposed in all of the Yb–Yb pairs at 3.81 Å and in 2/3 at 4.17 Å. The real crystal's pattern can be another.", "It isn't an altermagnet, since a translation takes one spin's atoms to the other's, which makes the two spins' bands the same at every k-point. Of the orders that were searched, the best altermagnet lies within 4 meV per Yb of it, which is too close to rank. That compares the best order of each sort on the structure and k-points of the search's rougher runs, and so leaves out what each gains by relaxing.", "The remaining notes are on the crystal's structure and ground state.", "The crystal lies 16 meV per atom above another structure of this formula, one from Alexandria in space group Pnma.", "The magnetic order is undecided, since the lowest states are too close to rank with confidence. DFT often gives a metal weak moments that the real one lacks, so this one's may not be real.", "Spin–orbit coupling takes the ground state's density of states at the Fermi level from 1.58 to 2.43 per eV per atom. So large a change may come from a sharp peak, and is then unreliable.", "Spin–orbit coupling takes the ground state's largest spin moment from 0.37 to 0.23 μB."]}}